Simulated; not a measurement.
{"material": "amorphous Zn₅₈In₄₂ oxide", "family": "amorphous oxide semiconductors", "design": {"base": "In", "second": "Zn", "second_percent": 58, "third": null, "third_percent": 0, "fourth": null, "fourth_percent": 0}, "nominal_atomic_percent": {"In": 19.0, "O": 54.75, "Zn": 26.24}, "method": "The learned potential PET-MAD-S 1.6 cooled 6 melts of about 102 atoms (starting temperature 2800 to 3300 K) at 62 to 72 K/ps, with its pressure corrected to DFT's, to 45% of their starting temperature, and then to 300 K in a few ps. r²SCAN+rVV10 then relaxed each glass's atoms and volume at 0 K. Springs kept the hot anions from pairing. So fast a quench leaves more disorder than a real glass has, and the composition may really crystallise or unmix. VASP then calculated the cells in r²SCAN+rVV10 at one k-point, without spin. A cell counts as relaxed if no force is over 0.15 eV/Å. A learned potential proposes how the ions follow a strain or a field, and directions in which it slides are pinned. That can leave one cell's modulus a fifth too high. The moduli are Voigt's averages, an upper bound. Neighbours are counted within 1.32 times the cation's usual distance to its three nearest anions, and their means are over the cations. The mean bond length averages each kind of bond's median. The formation energy is from the elements' crystals and molecules, whose runs had their own cutoff and k-meshes, with no correction. The electrons' responses are plain r²SCAN's. ε∞ is from our DFT code, by perturbation theory on a 3×3×3 mesh, with the cells as VASP had relaxed them. The ions' part of κ is VASP's, with Born charges from a finite field at one k-point. The spectrum is VASP's, of independent electrons on a 3×3×3 mesh, with the empty bands raised by HSE06's shift. Tauc's line is fitted where α is 30,000 to 200,000 per cm, and no gap is given where it ends well below the cells' lowest transitions. The index is at 633 nm, from our DFT code's ε∞, with that spectrum's dispersion.", "check_against_measurements": {"summary": "Against measurements on dense films and bulk glasses of oxides and oxynitrides, this method's mean error, and its root-mean-square error in a change, were: density 1% low and 5% (45 cases); Young's modulus 18% low and 21% (29 cases); index 1% high and 3% (34 cases); dielectric constant κ 3% low and 37% (76 cases); Tauc gap 13% low and 23% (31 cases, and 1 with no value). Over amorphous materials of all sorts, they were 1% high and 2% for 50 bond lengths, and 1% high and 13% for 53 coordination numbers. No formation energy or thermal conductivity was compared. Those cases had ε∞ from VASP's finite field at one k-point, so the index and κ with our DFT code's ε∞ haven't been compared with measurements.", "properties": {"density": {"bar": "met", "least_change_taken_as_resolved": "12%"}, "Young's modulus": {"bar": "missed, with an error in a change of 21% (23% among films), against a bar of 11% and 64% for predicting no change", "least_change_taken_as_resolved": "26%"}, "refractive index": {"bar": "missed, with an error in a change of 4.1% among films, against a bar of 3.5% and 19% for predicting no change", "least_change_taken_as_resolved": "7%"}, "dielectric constant κ": {"bar": "missed, with an error in a change of 37% (45% among films), against a bar of 15% and 90% for predicting no change", "least_change_taken_as_resolved": "57%"}, "mean bond length": {"bar": "missed, with an error in a change of 2.7% among films, against a bar of 2% and 22% for predicting no change", "least_change_taken_as_resolved": "4%"}, "mean coordination number": {"bar": "missed, with an error in a change of 13% (15% among films), against a bar of 10% and 69% for predicting no change", "least_change_taken_as_resolved": "17%"}}}, "density_g_per_cm3": {"mean": 6.276, "standard_error": 0.049, "cells": 6}, "youngs_modulus_gpa": {"mean": 102.035, "standard_error": 3.829, "cells": 6}, "refractive_index": {"mean": 2.245, "standard_error": 0.009, "cells": 4}, "static_dielectric_constant": {"mean": 14.672, "standard_error": 0.659, "cells": 4}, "mean_coordination": {"mean": 4.721, "standard_error": 0.035, "cells": 6}, "mean_bond_length_angstrom": {"mean": 2.067, "standard_error": 0.004, "cells": 6}, "formation_energy_ev_per_atom": {"mean": -1.644, "standard_error": 0.007, "cells": 6}, "reuss_lower_bound_on_youngs_modulus_gpa": 93.056, "neighbours": {"In": {"O": {"number": 5.405, "median_distance_angstrom": 2.151}}, "O": {"In": {"number": 1.877, "median_distance_angstrom": 2.151}, "Zn": {"number": 2.024, "median_distance_angstrom": 1.989}}, "Zn": {"O": {"number": 4.225, "median_distance_angstrom": 1.989}}}, "notes_on_the_results": {"remarks": ["HSE06's highest filled and lowest empty levels at Γ, which may be a defect's, lie 2.17, 2.02, 1.94, 1.93 eV apart in the cells. It puts the six levels on each side of the gap 1.19 eV further apart, on average, than r²SCAN does.", "No Tauc gap is given, since the fitted line ends below the cells' lowest transitions.", "The cells' own indices are 2.221, 2.243, 2.261, 2.256, and those cells' mean density is 6.266 g/cm³.", "These cells' mean spectrum absorbs at the index's wavelength (α is about 5,000 cm⁻¹), so that figure is the real part."]}, "run_times": ["r²SCAN response to a field in our DFT code, 4 runs (97 to 104 atoms): 32 to 43 s each on one H100."]}